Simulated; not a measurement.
{"formula": "La5Ni2Zn", "space_group": "I4/mcm", "property": "relaxed structure and formation energy", "method": {"name": "r²SCAN", "program": "dft", "known_error": "On alloys and other crystals with few anions or none in our tests, it missed measured formation enthalpies by 0.05 eV per atom and volumes by 1.5% on average. Its competing phases and elements may have used any of our builds. Put on one zero, their energies agreed within 0.13 meV per atom in nine of ten, but about one magnetic run in fifty ended in another state."}, "notes": ["A learned potential took the relaxation's first steps, and DFT finished it. No distortion of lower symmetry was looked for, except any that an order of spins or orbitals brings, so the crystal may be unstable against one.", "The hull is built from a list of measured and predicted phases of these elements, in the same method. Most of those were relaxed by a learned potential and then loosely by DFT, which in a few left the potential's cell as it was.", "In our tests the cohesive energies of 22 transition metals missed by 0.4 eV per atom on average, and a compound carries its elements' errors in proportion.", "The states at the Fermi level are averaged over about 0.1 eV.", "A label such as La1 counts that element's sites, in the structure's order.", "The formation energy is relative to double hcp La, ferromagnetic fcc Ni and hcp Zn.", "Our list of phases has no other structure of this formula, so none was compared."], "caution": "Some of these results are doubtful; see the notes after them.", "structure": {"cell": {"a": 8.078, "c": 13.236}, "sites": [["La", "4c", 0, 0, 0], ["La", "16l", 0.1596, 0.6596, 0.1393], ["Ni", "8h", 0.3825, 0.8825, 0], ["Zn", "4a", 0, 0, 0.25]], "relaxed_in": "r²SCAN", "before_relaxation": {"source": "a calculated one from the Alexandria database", "space_group": "I4/mcm", "cell": {"a": 8.067, "c": 13.282}, "sites": [["La", "4c", 0, 0, 0], ["La", "16l", 0.1605, 0.6605, 0.1402], ["Ni", "8h", 0.3799, 0.8799, 0], ["Zn", "4a", 0, 0, 0.25]]}}, "values": {"formation_energy_eV_per_atom": -0.214, "energy_above_hull_meV_per_atom": 28, "cohesive_energy_eV_per_atom": 4.02, "band_gap_eV": 0.0, "states_at_fermi_level_per_eV_per_atom": 0.91, "unenhanced_sommerfeld_coefficient_mJ_per_K2_per_mol_of_atoms": 2.13, "density_g_per_cm3": 6.75, "volume_Å3_per_atom": 26.99, "magnetic_order": "ferromagnetic", "kind_of_order_is_decided_in_this_method": true, "net_moment_μB_per_formula_unit": 1.02, "dimensions_of_bonding": 3, "is_polar": false, "nearest_neighbours_Å": {"Ni–Ni": 2.68, "La–Ni": 2.92, "La–Zn": 3.31}, "neighbours": {"La1": "4 Ni at 3.23 Å, 2 Zn at 3.31 Å and 8 La at 3.55 Å", "La2": "3 Ni (2 at 2.92 and 1 at 3.14 Å), 2 Zn at 3.37 Å and 7 La at 3.55 to 3.90 Å", "Ni": "1 Ni at 2.68 Å and 8 La (4 at 2.92, 2 at 3.14 and 2 at 3.23 Å)", "Zn": "10 La (2 at 3.31 and 8 at 3.37 Å)"}, "lowest_mixture_of_other_formulas": [{"formula": "La7Ni3", "space_group": "P6_3mc", "share_of_atoms": 0.682, "formation_energy_eV_per_atom": -0.2, "structure_is_from": "the Materials Project"}, {"formula": "La11Ni4Zn9", "space_group": "Cmmm", "share_of_atoms": 0.273, "formation_energy_eV_per_atom": -0.332, "structure_is_from": "Alexandria"}, {"formula": "LaZn", "space_group": "Pm-3m", "share_of_atoms": 0.045, "formation_energy_eV_per_atom": -0.329, "structure_is_from": "the Materials Project"}], "energy_above_that_mixture_meV_per_atom": 28}, "notes_on_the_results": {"notes": ["The relaxed crystal is itself among the listed phases, one from Alexandria.", "DFT often gives a metal weak moments that the real one lacks, so this one's may not be real."]}, "run_times": {"relaxation_and_ground_state": ["The learned potential PET-OMat, first guess at the structure, which DFT may not use (16 atoms): 6 s on 4 vCPUs (AMD EPYC).", "r²SCAN single point, 7 runs (16 atoms): from 12 s (75 k-points, light settings) to 38 s (75 k-points, spin-polarised, light settings) on 4 vCPUs (Intel Xeon), summing to 3.3 min.", "r²SCAN single point, 4 runs (16 atoms, spin-polarised): from 42 s (200 k-points) to 70 s (75 k-points, light settings) on 16 vCPUs (Intel Xeon), summing to 3.7 min.", "r²SCAN relaxation (16 atoms, 5×5×5 k-mesh, spin-polarised, 5 steps): 41 s on 16 vCPUs (Intel Xeon).", "r²SCAN single point with band energies (16 atoms, 200 k-points, bands at 59 k-points, spin-polarised): 64 s on 16 vCPUs (Intel Xeon).", "Together these used 1.7 vCPU-hours."]}}